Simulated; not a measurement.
{"formula": "Ba3SrMg4F16", "space_group": "Cm", "property": "effective masses", "method": {"name": "r²SCAN without spin–orbit coupling or phonons, as the bare bands' conductivity masses, averaged over each edge's carriers at 300 K", "program": "The DFT code and BoltzTraP2 26.3.1", "known_error": "We have no test on bands as narrow as its holes', whose masses depend strongly on the functional, and whose real carriers often hop as small polarons, while in our tests the electrons' masses of 12 semiconductors were 8% off HSE06's."}, "notes": ["A carrier's mass is the harmonic mean over directions.", "The distance to the next band is the least at one k-point, among the states within 0.1 eV of the edge.", "Values are capped at 50 mₑ. A heavier mass is only rough, and the interpolation's noise can make it far too light.", "The calculated cell is nearly 2 copies of a smaller one. That folds the bands, so the next band can be the same one, brought from another wavevector.", "The remaining notes are on the crystal's structure and ground state.", "The gap of a halide in r²SCAN is typically 25 to 35% too narrow, by our tests."], "structure": {"cell": {"a": 18.437, "b": 4.078, "c": 11.54, "beta": 128.23}, "sites": [["Ba", "2a", 0, 0, 0], ["Ba", "2a", 0.0045, 0, 0.5017], ["Ba", "2a", 0.2978, 0, 0.0508], ["Sr", "2a", 0.3107, 0, 0.5657], ["Mg", "2a", 0.5651, 0, 0.7959], ["Mg", "2a", 0.5645, 0, 0.2948], ["Mg", "2a", 0.7357, 0, 0.2246], ["Mg", "2a", 0.7368, 0, 0.7118], ["F", "2a", 0.0662, 0, 0.2939], ["F", "2a", 0.0724, 0, 0.7984], ["F", "2a", 0.2303, 0, 0.212], ["F", "2a", 0.2334, 0, 0.6995], ["F", "2a", 0.4524, 0, 0.5863], ["F", "2a", 0.4513, 0, 0.0855], ["F", "2a", 0.4791, 0, 0.8396], ["F", "2a", 0.482, 0, 0.3459], ["F", "2a", 0.6193, 0, 0.1908], ["F", "2a", 0.6258, 0, 0.6991], ["F", "2a", 0.6745, 0, 0.0031], ["F", "2a", 0.676, 0, 0.4977], ["F", "2a", 0.8095, 0, 0.4383], ["F", "2a", 0.8153, 0, 0.9257], ["F", "2a", 0.846, 0, 0.2355], ["F", "2a", 0.8474, 0, 0.7217]], "relaxed_in": "r²SCAN", "starting_structure": "a calculated one from the Materials Project"}, "values": {"electron_mass_mₑ": 0.56, "electron_masses_by_direction_mₑ": {"at 13° from the normal to the bc plane": 0.51, "at 13° from c": 0.57, "along b": 0.61}, "electron_density_of_states_mass_mₑ": 0.56, "effective_density_of_conduction_states_at_300_K_per_cm3": 1e+19, "distance_to_the_next_conduction_band_eV": 1.13, "hole_mass_mₑ": 9.1, "hole_masses_by_direction_mₑ": {"along b": 3.4, "at 13° from the normal to the ab plane": 29, "at 13° from a": "over 50"}, "hole_density_of_states_mass_mₑ": 11, "effective_density_of_valence_states_at_300_K_per_cm3": 9.1e+20, "distance_to_the_next_valence_band_eV": 0.04}, "ground_state": {"method": "r²SCAN", "program": "dft", "energy_above_hull_meV_per_atom": 14, "magnetic_order": "none"}, "notes_on_the_results": {"notes": ["Holes: 3.41 mₑ along b, 29.2 at 13° from the normal to the ab plane and 690 at 13° from a, with a harmonic mean of 9.12. Their density-of-states mass, with all bands and valleys, is 10.9 mₑ. At the edge's own wavevector, the next band lies 0.10 eV lower. Among the states within 0.1 eV of the edge, that vertical distance falls to about 0.04 eV."]}, "run_times": {"this_property": ["r²SCAN single point with band energies, 5 runs (24 atoms, 24 k-points): from 22 s (bands at 50 k-points) to 56 s (bands at 320 k-points) on 16 vCPUs (AMD EPYC), summing to 3.1 min.", "r²SCAN single point with band energies (24 atoms, 24 k-points, bands at 1 k-point): 21 s on 4 vCPUs (AMD EPYC).", "BoltzTraP2, band interpolation and Boltzmann transport (24 atoms, 13 bands, 398 irreducible k-points): 6 s on 4 vCPUs (AMD EPYC).", "Together these used 52 vCPU-minutes."]}}